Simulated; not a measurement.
{"formula": "MgAu8Sn2", "space_group": "Immm", "property": "optical response and colour of a metal", "method": {"name": "r²SCAN", "program": "dft", "known_error": "In our tests on 21 metals, its reflectance near 633 nm missed the measured one by 4 percentage points in the median, but by 19 to 28 in copper, TiN and AuAl₂, and in an earlier test by 38 in VN."}, "notes": ["The spectrum is that of independent particles, without local fields or spin–orbit coupling. The free electrons' damping isn't calculated, but taken as 0.1 eV. The transitions between bands are smeared by 0.1 eV, and their lifetimes, which would smooth peaks and dips, are left out.", "A reflectance is a flat surface's at normal incidence, and the colour is that of its mirror reflection in daylight. They and ε are means over polarisations. The film is free-standing and has that mean ε, and the sunlight is AM1.5G. The sphere is far smaller than the wavelength, and a value for a range is a mean over photon energy.", "r²SCAN puts the filled d bands of Au too high, so any transitions from them begin too low, in a true metal by some tenths of an eV.", "The lowest plasmon is taken as the first energy at which ε₁ rises through zero with an ε₂ under 2, or under 5 if that zero is sharp."], "values": {"unscreened_plasma_energy_of_free_electrons_eV": 5.67, "least_unscreened_plasma_energy_over_polarisations_eV": 5.24, "polarisation_of_plasmon_and_onset": "along a", "lowest_plasmon_eV": null, "interband_onset_eV": null, "reflectance_percent": {"450 nm": 67, "550 nm": 72, "633 nm": 76, "650 nm": 77}, "permittivity_at_633_nm": {"ε1": -18, "ε2": 15}, "interband_ε2": {"0.5 eV": 135, "0.75 eV": 95, "1 eV": 64, "1.25 eV": 35, "1.5 eV": 23, "2 eV": 14, "3 eV": 7.5, "5 eV": 4.8}, "plasmonic_quality_−ε1/ε2_at_633_nm": 1.2, "colour_CIELAB": {"L*": 88, "a*": 1, "b*": 5, "C*": 5}, "sunlight_absorbed_by_an_opaque_piece_percent": 23, "daylight_through_a_10_nm_film_percent": 27, "width_of_hyperbolic_range_eV": 0.0, "absorption_of_a_small_sphere_in_water_um2_per_um3": {"400 to 700 nm": 18, "700 to 1350 nm": 2.3}, "mean_interband_ε2_from_800_to_2500_nm": 66}, "structure": {"cell": {"a": 4.07, "b": 8.527, "c": 12.214}, "sites": [["Mg", "2a", 0, 0, 0], ["Au", "4h", 0, 0.2638, 0.5], ["Au", "4j", 0.5, 0, 0.1716], ["Au", "8l", 0, 0.2496, 0.1616], ["Sn", "4i", 0, 0, 0.3522]], "relaxed_in": "r²SCAN", "starting_structure": "a calculated one from the Alexandria database"}, "ground_state": {"method": "r²SCAN", "program": "dft", "energy_above_hull_meV_per_atom": 43, "magnetic_order": "none"}, "notes_on_the_results": {"notes": ["The free electrons' plasma energy is 5.67 eV (6.2 along a, 5.5 along b and 5.2 along c). The plasmon is given for light polarised along a, where the crystal conducts best. That polarisation's ε₁ first rises through zero at 8.91 eV, but with an ε₂ of 2.4 that is too damped to count as a plasmon. With such a loss a zero counts only if its width is under a fifth of its energy, and this one's width is more than that energy. That polarisation has no plasmon up to 22 eV.", "For light polarised along a, the ε₂ of the transitions between bands is already over 1 at 0.3 eV, the lowest energy that is looked at, so no onset is given.", "At 633 nm, depending on the polarisation, it reflects 74% along a, 79% along b and 75% along c, a contrast of 5 points.", "The absorption of a small sphere of it in water has no strong, clear peak between 0.5 and 5 eV, but rises to 97 μm² per μm³ by 5 eV. The sphere's plasmon needs ε₁ near −3.5 and a small ε₂."]}, "run_times": {"this_property": ["r²SCAN single point with independent-particle optics (11 atoms, 288 k-points, 72-point k-mesh for the optics, 159 bands, k·p interpolation between the k-points): 85 s on 4 vCPUs (AMD EPYC)."]}}